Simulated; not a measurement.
{"formula": "ScMnGe", "space_group": "P-62m", "property": "dilute substitutional solute", "of": {"solute": "As"}, "method": {"name": "r²SCAN supercell, relaxed in a fixed cell and corrected for its strain", "program": "dft", "known_error": "In pure non-magnetic metals, plain r²SCAN missed 22 measured heats of solution by 0.13 eV on average and up to 0.5, 32 changes of volume by 0.6 Å³ and up to 3.8, with transition metals' the worst, and 18 bindings with a vacancy by 0.07 eV and up to 0.2, and all three heats at saturation were 0.3 to 0.7 eV too high; no compound was checked; no magnet was checked in this functional."}, "notes": ["One atom of As took the place of one of Ge or Mn or Sc in an antiferromagnetic supercell of 72 atoms that repeats every 10.4 Å, and the atoms were relaxed in the fixed cell. Each of nine unlike sites was calculated.", "An element's sites are numbered in the order in which the structure lists them.", "The remaining notes are on the crystal's structure and ground state.", "r²SCAN can give a metal moments that are too large, or that the real one lacks, and can choose the wrong order.", "r²SCAN's large moments on Mn made several metals' volumes over 5% too large in our tests."], "caution": "The crystal's structure or ground state is in some doubt; see the notes after the results.", "values": {"replaces": "Ge", "site": ["Ge", "2d", "1/3", "2/3", 0.5], "heat_of_solution_from_its_element_eV": -2.15, "chemical_potential_of_the_replaced_atom_for_that_heat_from_its_element_eV": -1.44, "heat_of_solution_at_saturation_eV": 0.43, "change_of_volume_Å3_per_solute_atom": -1.7}, "structure": {"cell": {"a": 6.725, "c": 3.966}, "sites": [["Sc", "3f", 0.4185, 0, 0], ["Mn", "3g", 0.7583, 0, 0.5], ["Ge", "1a", 0, 0, 0], ["Ge", "2d", "1/3", "2/3", 0.5]], "relaxed_in": "r²SCAN", "starting_structure": "a calculated one from the Materials Project"}, "ground_state": {"method": "r²SCAN", "program": "dft", "energy_above_hull_meV_per_atom": 0, "magnetic_order": "antiferromagnetic"}, "notes_on_the_results": {"notes": ["Its heat of solution on Ge2 is −2.15 eV, counted from black As (space group Cmce, not its usual form), so dissolving it gives off heat. That is for the growth of the host that favours the solute most, with a chemical potential, counted from the element at 0 K, of −1.44 eV for Ge, in equilibrium with elemental Mn and solid Sc₅Ge₃ from the Materials Project. The heat would be −2.14 eV on Ge2, −1.91 eV on Ge1, 0.67 eV on Mn, 0.74 eV on Mn, 0.76 eV on Mn, 1.09 eV on Sc, 1.12 eV on Sc and 1.19 eV on Sc, in the growth that favours each. So those differences needn't be site preferences. The As prefers the site of Ge2 to that of Mn by 3.08 eV where the host is grown poorest in Ge, the site of Ge2 to that of Mn by 1.55 eV where it is poorest in Mn, and the site of Ge2 to that of Mn by 1.60 eV where it is poorest in Sc. At saturation the heat on Ge2 is 0.43 eV, with chemical potentials, counted from the elements at 0 K, of −1.80 eV for As and −0.66 eV for Ge, in equilibrium with elemental Mn and solid ScAs from the Materials Project. The higher the heat at saturation, the less dissolves.", "With the As on Ge2, relaxing moves the nearest atoms: 3 Mn by under 0.01 Å; 6 Sc by 0.01 Å outwards. The As stays on the site, and as nearest neighbours has 3 Mn at 2.59 to 2.63 Å and 6 Sc at 2.83 Å. By the cell's stress and the host's bulk modulus, each atom of As would shrink the crystal by 1.7 Å³, or 10% of a mean atom's volume. The As itself has next to no moment. The cell has a net moment of 0.57 μB.", "On Ge2 the As would change the volume by −1.5 Å³, and has 3 Mn at 2.58 to 2.69 Å and 6 Sc at 2.84 Å. On Ge1 it would change the volume by −0.9 Å³, and has 6 Mn at 2.57 Å and 3 Sc at 2.77 to 2.83 Å. On Mn it would change the volume by +5.5 Å³, and has 4 Ge at 2.77 to 2.86 Å, 2 Mn at 2.78 to 2.84 Å and 6 Sc at 2.94 to 3.08 Å. On Mn it would change the volume by +5.3 Å³, and has 2 Mn at 2.75 Å, 4 Ge at 2.77 to 2.92 Å and 6 Sc at 3.00 to 3.07 Å. On Sc it would change the volume by +5.1 Å³, ends 0.58 Å off the site, and has 2 Ge at 2.57 Å, 4 Mn at 2.88 Å and 2 Sc at 3.04 to 3.06 Å.", "No site between the atoms was calculated. Each cell was relaxed again after the As had been pushed 0.3 Å off its place, so that no symmetry could hold it. That gained no more than 0.02 eV. A lower form may still have been missed. Zero-point motion and the entropy of vibrations are left out.", "The remaining notes are on the crystal's structure and ground state.", "In its magnetic order, a distortion strains the crystal by up to 0.4% and shifts atoms by up to 0.03 Å, which is averaged out in the structure that is given."]}, "run_times": {"this_property": ["Choice of a supercell: 3 s on 16 vCPUs (AMD EPYC).", "r²SCAN single point (18 atoms, 512 k-points, spin-polarised): 79 s on 16 vCPUs (AMD EPYC).", "r²SCAN single point, 11 runs (spin-polarised): from 63 s (18 atoms, 512 k-points) to 10 min (72 atoms, 128 k-points) on 16 vCPUs, summing to 78 min.", "r²SCAN relaxation in a fixed cell, 27 runs (72 atoms, 18 k-points, spin-polarised): from 2.2 min (4 steps) to 5.5 min (5 steps) on 16 vCPUs, summing to 99 min.", "Together these used 48 vCPU-hours.", "Its runs, timed or not, include those on the perfect crystal, but not any shared ones behind its elements' energies and its competing phases."]}}